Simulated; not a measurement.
{"formula": "PtSnO4", "space_group": "Cmmm", "property": "elastic stiffness", "method": {"name": "r²SCAN, from the stresses under strains of about 1% with the atoms relaxed, at 0 K", "program": "dft", "known_error": "In our tests of r²SCAN on semiconductors and insulators without moments, the bulk modulus was typically 6% from the measured one (167 crystals), and the shear modulus 4%, mostly too high (57). The strained cells have tetrahedra with Blöchl's correction."}, "notes": ["The constants are the independent ones, in Voigt's notation, with x along a and y in the plane of a and b.", "The first three moduli are a polycrystal's, as Hill's means of Reuss's and Voigt's bounds, and they give the sound speeds and the Debye temperature. The hydrostatic bulk modulus is a single crystal's, in the limit of zero pressure. The minimum conductivity is Cahill's estimate of what vibrations alone would carry in the same solid fully disordered, at high temperature, and isn't the crystal's.", "An elastically stable crystal can still have unstable vibrations.", "The values leave out spin–orbit coupling.", "The remaining notes are on the crystal's structure and ground state.", "The ground state's two gaps alone don't show whether spin–orbit coupling has inverted the bands."], "caution": "Some of these results are doubtful; see the notes after them.", "values": {"bulk_modulus_GPa": 227, "shear_modulus_GPa": 74.6, "young_modulus_GPa": 202, "poisson_ratio": 0.35, "elastically_stable": true, "elastic_constants_GPa": {"C11": 524, "C12": 31.4, "C13": 141, "C22": 406, "C23": 154, "C33": 494, "C44": 118, "C55": 81.9, "C66": 8.8}, "density_g_per_cm3": 9.09, "hydrostatic_bulk_modulus_GPa": 223, "bulk_modulus_bounds_GPa": [223, 231], "shear_modulus_bounds_GPa": [34.3, 115], "universal_anisotropy_index": 12, "bulk_over_shear_modulus": 3.04, "young_moduli_along_x_y_z_GPa": [483, 358, 403], "linear_compressibilities_along_x_y_z_per_TPa": [1.53, 1.97, 0.97], "longitudinal_sound_speed_km_per_s": 5.99, "transverse_sound_speed_km_per_s": 2.87, "mean_sound_speed_km_per_s": 3.22, "debye_temperature_K": 425, "minimum_lattice_thermal_conductivity_W_per_m_K": 1.3}, "structure": {"cell": {"a": 6.539, "b": 6.599, "c": 3.198}, "sites": [["Pt", "2a", 0, 0, 0], ["Sn", "2c", 0.5, 0, 0.5], ["O", "4g", 0.3047, 0, 0], ["O", "4j", 0, 0.1862, 0.5]], "relaxed_in": "r²SCAN", "starting_structure": "a calculated one from the Open Quantum Materials Database"}, "ground_state": {"method": "r²SCAN", "program": "dft", "energy_above_hull_meV_per_atom": 27, "magnetic_order": "none"}, "notes_on_the_results": {"notes": ["The crystal is so anisotropic that its polycrystal's shear modulus, and what follows from that, is only a rough guide.", "The remaining notes are on the crystal's structure and ground state.", "In r²SCAN, a gap as narrow as this crystal's is often half the real one, or less."]}, "run_times": {"this_property": ["r²SCAN relaxation in a fixed cell for the elastic constants, 7 runs (6 atoms, 4,725 k-points): from 12 s to 44 s (both of those: 4 steps) on 16 vCPUs, summing to 2.9 min.", "r²SCAN single point for the elastic constants (6 atoms, 4,725 k-points): 12 s on 16 vCPUs (Intel Xeon).", "Together these used 49 vCPU-minutes."]}}